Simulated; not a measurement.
{"formula": "Na2Ti2Sb2O", "space_group": "I4/mmm", "property": "sound speeds, the Debye temperature, and rough estimates of the thermal conductivity", "method": {"name": "Christoffel's equation for sound, starting from the crystal as relaxed in PBE+D3", "program": "dft", "run_in": "PBE+D3", "by_quantity": ["Debye temperature, longitudinal speed of sound, transverse speed of sound: PBE+D3, from the elastic constants"], "in_general": "The elastic constants, from strained cells in the ground state's own method, give the speeds and the Debye temperature. Cahill's model gives the conductivity of a glass, and Slack's formula a rough one for the crystal, with no scattering calculated and the anharmonicity guessed from Poisson's ratio. In our test on 51 measured crystals, with r²SCAN's elastic constants, Slack's was typically off by a factor of 2.6, either way. The ground state's own program gives the stresses. Our own scripts fit the elastic constants to them, and apply the published formulas.", "caveats": ["The ground state's runs didn't search the filling of the open d or f shell, so a state of lower energy, perhaps with a gap, may have been missed."]}, "caution": "Some of these results are doubtful; see the notes after them.", "values": {"longitudinal_sound_speed_of_a_polycrystal_in_km/s": 4.51, "shear_sound_speed_of_a_polycrystal_in_km/s": 2.39, "Debye_mean_of_the_sound_speeds_in_km/s": 2.63, "highest_sound_speed_in_any_direction_in_km/s": 5.43, "lowest_sound_speed_in_any_direction_in_km/s": 2.09, "acoustic_impedance_of_a_polycrystal_in_MRayl": 21.9, "Debye_temperature_from_the_elastic_constants_in_K": 290, "least_lattice_thermal_conductivity_at_300_K_by_Cahill's_model_in_W/(m_K)": 0.66, "lattice_thermal_conductivity_at_300_K_by_Slack's_formula_in_W/(m_K)": null}, "structure": {"cell": {"a": 4.105, "c": 16.276}, "sites": [["Na", "4e", 0, 0, 0.183], ["Ti", "4c", 0, 0.5, 0], ["Sb", "4e", 0, 0, 0.3762], ["O", "2a", 0, 0, 0]], "relaxed_in": "PBE+D3", "starting_structure": "a measured one from the Crystallography Open Database"}, "notes_on_the_results": {"notes": ["Sound, from the elastic constants by the DFT code's PBE+D3: in a polycrystal 4.51 km/s lengthwise and 2.39 in shear, from a bulk modulus of 61.7 GPa, a shear modulus of 27.8 GPa and a density of 4.86 g/cm³. Its acoustic impedance is 21.9 MRayl.", "The three waves' speeds in km/s are 4.89, 3.15 and 2.17 along a; 3.82, 2.17 and 2.17 along c. Over all directions they range from 2.09 to 5.43.", "Debye temperature: 290 K, from a mean speed of 2.63 km/s, which is over the single crystal's directions and weights the slowest waves most.", "Cahill's model gives 0.66 W/(m K) at 300 K for the conductivity that its lattice would have as a glass, which is roughly the least that it could have.", "In PBE+D3 it is a metal, whose electrons carry and scatter heat, so Slack's estimate is left out.", "A strain moves atoms by up to 0.06 Å, so a constant may depend on the strain's size."]}, "run_times": {"this_calculation": ["PBE+D3 relaxation in a fixed cell for the elastic constants, 9 runs (14 atoms, 1,008 k-points, spin-polarised): from 5.1 min to 19 min (both of those: 7 steps) on 16 vCPUs, summing to 90 min.", "PBE+D3 single point for the elastic constants (14 atoms, 1,008 k-points, spin-polarised): 48 s on 16 vCPUs (AMD EPYC).", "Together these used 24 vCPU-hours."]}}